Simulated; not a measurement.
{"formula": "Am2Hf2O7", "space_group": "Fd-3m", "property": "magnetic ground state among collinear orders", "method": {"name": "r²SCAN", "program": "dft", "known_error": "On compounds of Ce, Yb and the actinides in our tests, it told rightly whether a magnet has a net moment or is an antiferromagnet in 29 of 41, and gave moments to 30 of 43 that have no magnetic order."}, "notes": ["The moments are spins alone, and a site's is that within a sphere whose radius is about 0.4 of its atom's shortest bond.", "A label such as O1 counts that element's sites, in the structure's order.", "The values with spin–orbit coupling rest on a further run, with no atom moved and the spins started along c. All the others leave it out.", "Nearly all the compounds of Am from which the hull is built are copies of like elements' compounds, so a missing competing phase is likelier than usual.", "A partly filled 5f shell has several states in r²SCAN, and a calculation can end in one that is up to 0.1 eV per atom above the lowest, with another gap and another ranking of the magnetic orders. In our tests against measurement, r²SCAN bound trivalent americium too weakly, by about 0.8 eV for each Am atom, and tetravalent by 0.4. So it can make americium divalent where it really isn't.", "The moments on americium are the spins alone, without the orbital moment. In trivalent americium, the usual kind, the orbital moment cancels the spin, so americium may really have no moment.", "r²SCAN puts the filled 5f levels of americium too high and the empty ones too low, so the real gap may be much wider than r²SCAN's, as it was by 1.5 to 2 eV in our tests of three dioxides.", "The ground state's two gaps alone don't show whether spin–orbit coupling has inverted the bands.", "With spin–orbit coupling a gap in r²SCAN is usually too narrow, unless the bands are inverted, so it needn't be nearer the real one than the gap without."], "caution": "Some of these results are doubtful; see the notes after them.", "values": {"magnetic_order": "ferromagnetic", "kind_of_order_is_decided_in_this_method": true, "net_moment_μB_per_formula_unit": 12.0, "magnetisation_T": 0.93, "site_moments_μB": {"Am": 5.41, "O1": -0.07}, "with_spin_orbit": {"sizes_of_spin_moments_μB": {"Am": 5.24}, "net_spin_moment_μB_per_formula_unit": 11.7}, "without_it_on_the_same_k_points": {"sizes_of_spin_moments_μB": {"Am": 5.41}, "net_spin_moment_μB_per_formula_unit": 12.0}, "list_of_orders": [{"order": "parallel spins", "energy_meV_per_magnetic_atom": 0}, {"order": "spins opposed in 1/4 of the Am–Am pairs at 3.76 Å and half at 6.51 Å", "energy_meV_per_magnetic_atom": 4.5}, {"order": "spins opposed in 1/3 of the Am–Am pairs at 3.76 Å and 2/3 at 6.51 Å", "energy_meV_per_magnetic_atom": 6.1}, {"order": "spins opposed in 2/3 of the Am–Am pairs at 3.76 Å and 2/3 at 6.51 Å", "energy_meV_per_magnetic_atom": 10.8}]}, "structure": {"origin_choice": 2, "cell": {"a": 10.623}, "sites": [["Am", "16c", 0, 0, 0], ["Hf", "16d", 0.5, 0.5, 0.5], ["O", "8a", 0.125, 0.125, 0.125], ["O", "48f", 0.4163, 0.125, 0.125]], "relaxed_in": "r²SCAN", "starting_structure": "a guess, made by putting other elements into another crystal's structure, with its cell estimated from like compounds, by learned potentials and a fit to DFT's volumes"}, "ground_state": {"method": "r²SCAN", "program": "dft", "energy_above_hull_meV_per_atom": 0}, "notes_on_the_results": {"notes": ["By their coarse meshes of k-points, the list's energies can be several meV off.", "This is the lowest state found from five collinear starts. The list's distances and energies, per Am, are from rougher runs with fewer k-points, on the structure relaxed from parallel spins. With the full k-points, and relaxed only where that promised a gain, the best other state lies 4.5 meV per Am higher. The list leaves out further states, from +11.3 up."]}}